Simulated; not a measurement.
{"formula": "Li2GeSiS4", "space_group": "Pmn2_1", "property": "refractive index and optical absorption", "method": {"name": "r²SCAN by independent particles, moved to HSE06's gap, without excitons, local fields, phonons or spin–orbit coupling", "program": "dft", "known_error": "In our tests on 54 crystals with direct gaps over 1.2 eV, it missed the refractive index measured below the gap by 3% on average, while Abbe numbers were about a quarter too high, and absorption near the edge was often only half the measured."}, "notes": ["The onsets share the error of HSE06's gap. In our tests on 150 semiconductors to which it gave 1 to 4 eV, HSE06 missed the measured gap by 0.3 eV on average, and was up to about 1 eV too narrow in ionic ones.", "Coordinates of k are in the reciprocal axes of the conventional cell.", "The remaining notes are on the crystal's structure and ground state.", "The gap in r²SCAN is typically 20 to 30% too narrow, by our tests."], "caution": "Some of these results are doubtful; see the notes after them.", "structure": {"cell": {"a": 8.799, "b": 6.378, "c": 5.806}, "sites": [["Li", "4b", 0.2469, 0.1842, 0], ["Ge", "2a", 0, 0.7151, 0.0104], ["Si", "2a", 0, 0.3431, 0.4819], ["S", "2a", 0, 0.3528, 0.1088], ["S", "2a", 0, 0.6645, 0.5949], ["S", "4b", 0.2028, 0.1926, 0.5815]], "relaxed_in": "r²SCAN", "starting_structure": "a calculated one from the Alexandria database"}, "values": {"refractive_index_at_long_wavelengths": 2.45, "electronic_permittivity": 6.01, "refractive_index_at_589_nm": 2.69, "refractive_index_at_589_nm_by_polarisation": {"along a": 3.13, "along b": 2.37, "along c": 2.5}, "birefringence_at_long_wavelengths": 0.47, "birefringence_at_589_nm": 0.757, "abbe_number": null, "onset_of_direct_absorption_at_1_per_μm_eV": 2.86, "onset_above_band_gap_eV": 0.39, "onset_of_direct_absorption_at_10_per_μm_eV": 2.98, "direct_absorption_at_589_nm_per_μm": 0, "efficiency_of_an_ideal_solar_cell_0.5_μm_thick_by_direct_absorption_percent": 5.2}, "ground_state": {"method": "r²SCAN", "program": "dft", "energy_above_hull_meV_per_atom": 33, "magnetic_order": "none"}, "notes_on_the_results": {"notes": ["Every transition is moved up by 0.46 eV, which makes the least direct gap 2.86 eV, as in HSE06. The band gap in HSE06 is 2.46 eV, and without phonons nothing is absorbed between the two.", "The transition across r²SCAN's least direct gap, at the zone-boundary point k = (0.5, 0.5, 0.5), is allowed: its Kane energy 2|p|²/m is 3.12 eV, as a mean over polarisations (8.2 along a, 0.48 along b and 0.67 along c). Several states lie at each end, and the Kane energy is summed over those at one end.", "The polarisations' onsets lie close together: their spread, from where one reaches 1 per μm to where all do, is 0.07 eV.", "Up to 10 eV, the mean ε₂, smoothed by 0.1 eV, has peaks of 8.3 at 3.4 eV, 6.5 at 5.9 eV and 7.4 at 7.9 eV.", "The mean index rises by 0.2697 from 656 to 486 nm, for an Abbe number of 6.3, which doesn't count, since with phonons the crystal would absorb some of that light across its indirect gap.", "Sunlight (AM1.5G) offers 6.7 mA/cm² above the band gap of 2.46 eV, of which a film 500 nm thick on a mirror, with no reflection at its front, absorbs 2.7 by direct transitions. With only the radiative loss of a perfect absorber with that gap, a film's efficiency would be 5.2%. With so indirect a gap a real film also absorbs with a phonon's help, as silicon does, and could be far more efficient."]}, "run_times": {"this_property": ["HSE06 single point with band energies (16 atoms, 36 k-points, bands at 8 k-points): 44 s on 16 vCPUs (Intel Xeon).", "r²SCAN single point with independent-particle optics (16 atoms, 72 k-points, 36-point k-mesh for the optics, 111 bands, k·p interpolation between the k-points): 39 s on 4 vCPUs (AMD EPYC).", "r²SCAN single point with independent-particle optics (16 atoms, 72 k-points, 1 k-point for the optics, 26 empty bands): 18 s on 4 vCPUs (AMD EPYC).", "Together these used 16 vCPU-minutes."]}}